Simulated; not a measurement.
{"formula": "Gd2WO6", "space_group": "C2/c", "property": "band gap and magnetic moments under pressure", "method": {"name": "r²SCAN, from cells of slightly less and more volume with the shape and atoms relaxed, at 0 K", "program": "dft", "known_error": "In our tests of r²SCAN on nine mostly stiff crystals without moments, the gap's dE/d ln V was on average 1.0 eV from the measured one and its dE/dP 7 meV per GPa, though a soft crystal's error per GPa can be many times that, and those tests say nothing of a magnet's slopes."}, "notes": ["The slopes leave out spin–orbit coupling, which can change them.", "The remaining notes are on the crystal's structure and ground state.", "In a wide-gap oxide of Ti, V, Nb, Ta, Mo or W, the gap in r²SCAN is typically 0 to 15% below the measured edge of absorption, by our tests.", "r²SCAN can choose the wrong magnetic order, or give one to a crystal that really has none."], "caution": "The crystal's structure or ground state is in some doubt; see the notes after the results.", "structure": {"cell": {"a": 16.426, "b": 11.174, "c": 5.424, "beta": 107.65}, "sites": [["Gd", "4e", 0, 0.1082, 0.25], ["Gd", "4e", 0, 0.6332, 0.25], ["Gd", "8f", 0.1715, 0.1155, 0.884], ["W", "8f", 0.1533, 0.3544, 0.4366], ["O", "8f", 0.0761, 0.238, 0.5804], ["O", "8f", 0.0802, 0.4658, 0.4826], ["O", "8f", 0.092, 0.0161, 0.0784], ["O", "8f", 0.1044, 0.2797, 0.1272], ["O", "8f", 0.2306, 0.295, 0.7328], ["O", "8f", 0.2328, 0.4478, 0.3604]], "relaxed_in": "r²SCAN", "starting_structure": "a calculated one from the Open Quantum Materials Database"}, "values": {"gap_slope_with_pressure_meV_per_GPa": -26.5, "gap_slope_with_log_volume_eV": 3.24, "least_direct_gap_slope_with_log_volume_eV": 2.59, "log_moment_slope_with_log_volume": 0.02, "hydrostatic_bulk_modulus_GPa": 122}, "ground_state": {"method": "r²SCAN", "program": "dft", "energy_above_hull_meV_per_atom": 0, "band_gap_eV": 3.04, "band_gap_with_spin_orbit_eV": 3.01, "magnetic_order": "antiferromagnetic", "kind_of_order_is_decided_in_this_method": false}, "notes_on_the_results": {"notes": ["With 2% less and more volume (steps of 0.02 in ln V), and the shape and atoms relaxed, in the same magnetic order, the pressure changes by +2.52 and −2.37 GPa, which is a bulk modulus of 122 GPa. Each 1% of volume changes a by 0.42%, b by 0.37% and c by 0.29%, and the angles too.", "The r²SCAN gap changes by −65 meV when squeezed and by +65 meV when stretched, so dE/d ln V is 3.24 eV and dE/dP is −26.5 meV per GPa.", "The least direct gap changes by −53 meV when squeezed and by +50 meV when stretched, so its dE/d ln V is 2.59 eV and its dE/dP is −21.2 meV per GPa.", "The integral of the spin density's size, which is 1.57 μB per atom, changes by −0.04% when squeezed and by +0.04% when stretched, so d ln m/d ln V is 0.02.", "The remaining notes are on the crystal's structure and ground state.", "The magnetic order is undecided, since the lowest states are too close to rank with confidence."]}, "run_times": {"this_property": ["r²SCAN relaxation in a fixed cell, 9 runs (36 atoms, 105 k-points, spin-polarised): from 4.4 min (3 steps) to 11 min (7 steps) on 16 vCPUs (Intel Xeon), summing to 72 min.", "r²SCAN single point with band energies, 3 runs (36 atoms, 105 k-points, spin-polarised): from 86 s (bands at 51 k-points) to 4.1 min (bands at 56 k-points) on 16 vCPUs, summing to 8.3 min.", "Together these used 21 vCPU-hours."]}}